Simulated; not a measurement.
{"formula": "Y6Pt2AsSe3", "space_group": "C2/m", "property": "electric field gradients and quadrupole couplings", "method": {"name": "r²SCAN", "program": "dft", "known_error": "In our tests on 74 crystals, none a known magnet or with a U, 83 quadrupole couplings lay typically 10% from the measured ones, but small ones can be far off, and in four salts with nearly degenerate d orbitals Fe's Mössbauer splittings were mostly 1.6 to 3 times too large."}, "notes": ["The gradients are for atoms at rest. Vzz is the tensor's principal value of largest size. A coupling is the size of eQVzz/h, for the isotope's tabulated quadrupole moment Q (Stone, IAEA, INDC(NDS)-0833, 2021). A site's number counts its element's sites in the structure's order.", "Spin–orbit coupling is left out, which can move the gradients at and beside Pt. In our tests it moved some heavy elements' by next to nothing, and Bi's in Bi₂Se₃ by over half.", "The gradients are those of the magnetic state, whose order, uneven filling of the orbitals or slight distortion can give a site a gradient or an asymmetry that the structure's symmetry forbids. Where it makes a site's atoms differ, the largest is given. An NQR line leaves out the hyperfine field of that order, which would split it."], "caution": "Some of these results are doubtful; see the notes after them.", "structure": {"cell": {"a": 18.297, "b": 4.044, "c": 8.323, "beta": 106.49}, "sites": [["Y", "4i", 0.1657, 0, 0.5892], ["Y", "4i", 0.1669, 0, 0.1179], ["Y", "4i", 0.4895, 0, 0.7518], ["Pt", "4i", 0.3265, 0, 0.6421], ["As", "2a", 0, 0, 0], ["Se", "2c", 0, 0, 0.5], ["Se", "4i", 0.3389, 0, 0.15]], "relaxed_in": "r²SCAN", "starting_structure": "a calculated one from the Alexandria database"}, "values": {"sites": {"Y1": {"Vzz_1e21_V_per_m2": -3.22, "asymmetry": 0.03}, "Y2": {"Vzz_1e21_V_per_m2": 2.75, "asymmetry": 0.04}, "Y3": {"Vzz_1e21_V_per_m2": -1.87, "asymmetry": 0.14}, "Pt": {"Vzz_1e21_V_per_m2": null}, "As": {"Vzz_1e21_V_per_m2": 1.73, "asymmetry": 0.78, "Vzz_axis": "at 70° to its shortest bond (to Y)", "isotope": "75As", "quadrupole_coupling_size_MHz": 13.0, "highest_NQR_line_MHz": 7.14}, "Se1": {"Vzz_1e21_V_per_m2": -2.57, "asymmetry": 0.25}, "Se2": {"Vzz_1e21_V_per_m2": 1.19, "asymmetry": 0.44}}}, "ground_state": {"method": "r²SCAN", "program": "dft", "energy_above_hull_meV_per_atom": 43, "magnetic_order": "antiferromagnetic"}, "notes_on_the_results": {"notes": ["In 10²¹ V/m², Vzz comes out as −13.1 (asymmetry 0.84) at Pt. That isn't given as a value, since it's what is left of large parts that cancel, on which our codes have disagreed.", "By Löwdin's projections, As's p orbital along the axis of Vzz holds 1.38 electrons, and the two across it 1.37 each on average. These counts move charge from anions to cations, so they compare only between sites with like neighbours, and to about 0.03 electron. In our tests an imbalance of under 0.2 electron followed the gradient poorly.", "At Y1, Y2, Y3, Se1 and Se2, a coarser mesh of k-points may change the gradient by up to a quarter, or by 0.04 × 10²¹ V/m² where it is small.", "Where the asymmetry is near 1, Vzz's sign and axis say little.", "The remaining notes are on the crystal's structure and ground state.", "Each spin is spread over several atoms or lies between them. The spin density's absolute value adds up to 1.57 μB per formula unit, and the moments within atomic spheres, without their signs, to 0.31. The state that counts as parallel spins has a net moment of 0.48 μB per formula unit. DFT often gives a metal weak moments that the real one lacks, so this one's may not be real."]}, "run_times": {"this_property": ["r²SCAN single point with electric field gradients, 2 runs (24 atoms, spin-polarised): 2.6 min (144 k-points) and 5.7 min (400 k-points) on 16 vCPUs (Intel Xeon).", "r²SCAN single point (24 atoms, 144 k-points, spin-polarised): 3.1 min on 16 vCPUs (Intel Xeon).", "Together these used 3.0 vCPU-hours."]}}